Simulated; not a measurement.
{"formula": "Ca2Rh4GaGe3", "space_group": "P-4m2", "property": "orbital make-up of the electronic states", "method": {"name": "r²SCAN, with Löwdin's projections of the states", "program": "our DFT code", "known_error": "In our tests on 61 crystals, our DFT code and VASP agreed within 0.05 eV on a centre and 1 point on a share nine times in ten, but another choice of orbitals often changes a share by 10 to 60% of itself, and typically moves a centre by 0.1 eV, or by 0.3 for an early metal's d and 0.7 for a metal's p."}, "notes": ["Our DFT code projects the states on free atoms' orbitals, made orthogonal by Löwdin's method, and our own script averages over energy, so counts and shares are approximate.", "A shell's centre is the mean energy of the middle 80% of its filled states, over all its element's atoms, and its marks are the means around their 10% and 90% points. Its count includes its share of the bonds, so a formally empty shell has one too.", "Energies are from the Fermi level, and states are counted down to −12 eV, or −17 for Ga 4s, Ga 4p, Ge 4s and Ge 4p. A shell may have gaps between its marks, so its centre is a mean and needn't be a level. Weight in a distant band can pull a mark far out, and the centre too.", "Densities of states are of both spins, and are converged to about 5%, except beside narrow peaks and in dips. Those at the Fermi level are averaged over about 0.1 eV, so beside a steep edge they take in its tail.", "The rest of the states lies in shells that aren't named, such as most elements' outer s, or in no orbital, as between the atoms. Most metals' empty p shells aren't projected on, so their neighbours' counts and shares take in part of that weight.", "The empty d shell of Ca is projected on for the shares, and not for the counts.", "The d shell of Ca is wide enough to take in part of the neighbours' states, so its weight at the Fermi level can be too high."], "values": {"filled_shells": {"Rh 4d": {"electrons_per_atom": 8.5, "centre_eV": -2.82, "lower_mark_eV": -4.8, "upper_mark_eV": -1.4}, "Ga 4s": {"electrons_per_atom": 1.2, "centre_eV": -6.85, "lower_mark_eV": -9.3, "upper_mark_eV": -2.4}, "Ga 4p": {"electrons_per_atom": 2.1, "centre_eV": -3.52, "lower_mark_eV": -8.3, "upper_mark_eV": -0.6}, "Ge 4s": {"electrons_per_atom": 1.4, "centre_eV": -9.34, "lower_mark_eV": -10.4, "upper_mark_eV": -4.5}, "Ge 4p": {"electrons_per_atom": 2.9, "centre_eV": -3.64, "lower_mark_eV": -5.5, "upper_mark_eV": -0.9}}, "states_at_the_fermi_level_per_eV_per_atom": 0.43, "mean_states_per_eV_per_atom_in_ranges_from_the_fermi_level": {"−1.5 to 0 eV": 0.43, "−0.3 to 0 eV": 0.4, "0 to 0.3 eV": 0.43, "0 to 1.5 eV": 0.48}, "shares_at_the_fermi_level_percent": {"Rh 4d": 40, "Ge 4p": 25, "Ca 3d": 14, "Ga 4p": 10, "Ge 4s": 3, "Ga 4s": 2, "the rest": 7}, "states_at_the_fermi_level_per_eV_per_atom_of_its_element": {"Ca 3d": 0.3, "Rh 4d": 0.43, "Ga 4s": 0.065, "Ga 4p": 0.42, "Ge 4s": 0.049, "Ge 4p": 0.36}}, "structure": {"cell": {"a": 4.184, "c": 10.16}, "sites": [["Ca", "2g", 0, 0.5, 0.2487], ["Rh", "1a", 0, 0, 0], ["Rh", "1b", 0.5, 0.5, 0], ["Rh", "2g", 0, 0.5, 0.6321], ["Ga", "1c", 0.5, 0.5, 0.5], ["Ge", "1d", 0, 0, 0.5], ["Ge", "2g", 0, 0.5, 0.8733]], "relaxed_in": "r²SCAN", "starting_structure": "a calculated one from the Alexandria database"}, "ground_state": {"method": "r²SCAN", "program": "our DFT code", "energy_above_hull_meV_per_atom": 38, "magnetic_order": "none"}, "notes_on_the_results": {"notes": ["Within 1.5 eV of the Fermi level the density of states, per eV and atom and averaged over about 0.1 eV, is highest (0.69) at the lower end of that range. Within 1.5 eV of the Fermi level it is lowest (0.38) at −0.65 eV."]}, "run_times": {"this_property": ["Our DFT code, r²SCAN single point with density of states, 2 runs (10 atoms, 324 k-points, 1,792-point k-mesh for the density of states): 32 to 35 s each on 16 vCPUs (AMD EPYC).", "Of these, the runs added for the analysis of the shells (methods run: r²SCAN) used 8.5 vCPU-minutes.", "Of these, the runs added for the analysis of the Fermi level (methods run: r²SCAN) used 9.3 vCPU-minutes.", "A calculation may also rest on runs that weren't added for it."]}}